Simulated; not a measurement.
{"film": "amorphous In–Ga–Zn oxide (In:Ga:Zn = 3:2:1)", "defect": "one H in an oxygen vacancy", "method": "Plane-wave PAW DFT in VASP 6.6.1, with the potentials In_d, Ga_d_GW, Zn, O and H, at 450 eV, in a periodic amorphous cell of about 72 metal atoms, made self-consistent at the one k-point (¼, ¼, ¼). Each run begins with a rough one in PBEsol, which in a charged cell gives a BRMIX warning, as it starts from neutral atoms. Every run is a single point at a structure that r²SCAN relaxed in our DFT code, in a cell that a learned potential had quenched. A defect's structure is a minimum from a search about one site. It needn't be the lowest there, nor its charge the stable one. The cell has one defect for about 100 O, and a uniform background cancels any charge. Its O are matched to the perfect film's by the least movement, which also names any vacant site, and a distance from the defect is from the nearest of that site and its H. r²SCAN and LAK are meta-GGAs, and HSE06 is a screened hybrid. A shift is a core electron's binding energy, as XPS sees it, less its element's mean in the perfect cell. An initial-state shift has no hole, and is that of the depth of r²SCAN's 1s level, for the metals too. A shift with the hole comes from the cost in total energy of taking an electron from one atom's O 1s, In 3d, Ga 2p or Zn 2p shell and out of the cell, while the valence electrons relax, without spin, and the atoms and the other core electrons are held. That cost less the 1s level's depth is set against its mean over eight O, or two atoms of that metal, drawn at random from the perfect cell, and the difference is added to the initial-state shift. A defect's cell is aligned with the perfect one on the levels of the half of the atoms that lie furthest from the defect. The atoms described are any hydroxyl's O, the nearest metal to any H on metal and, where electrons are trapped, the nearby metal or pair of metals whose spheres gain most s electrons in r²SCAN. Beside an H, those must also match the metals that hold the electrons in our DFT code. If that leaves no O or no metal, the most changed one is added, which is that within 4 Å whose 1s level the defect moves most, up or down. In, Ga and Zn count as bonded to O within 2.65, 2.35 and 2.5 Å, and to H within 2.45, 2.2 and 2.25, and H to O within 1.3.", "film's_making": "The film is modelled by 8 cubic, periodic and stoichiometric cells of 174 atoms, with no surface and no hydrogen of their own. A learned potential cooled each from a melt, at 10 K/ps from 1,900 to 700 K, at no pressure. r²SCAN relaxed the cells to zero pressure, though a cube keeps a shear stress of about 1 GPa, and aged them: it put a vacancy (neutral, and +2) or a proton at each O, or a hydride beside each metal atom, relaxed, undid that and relaxed again, and kept any form that was over 0.04 eV lower with no O–O or metal–metal bond. A wider search can still find lower ones. A sputtered or ALD film isn't made so, and its structure may differ.", "known_errors": "An initial-state shift can have the wrong sign beside a defect: in our first 450 or so defects, r²SCAN's hole added 0.4 to 1.0 eV at a hydroxyl, and took 0.3 to 1.0 eV from a metal with trapped electrons, 0.2 ± 0.1 from a hydride's metal and 0.1 ± 0.2 from an O beside a vacancy. Beside a charged defect that was alone, with no free carriers, the shifts would be roughly 0.2 eV higher for each positive charge and lower for each negative one, which can be 100% of them, and that isn't added. The few drawn atoms leave the zero of the shifts with a hole unsure by about 0.04 eV, or 8% of a shift of 0.5 eV. In five defects' cells, a cutoff of 600 eV or four k-points moved r²SCAN's shifts by at most 0.01 eV, or 2% of their mean size. Between gases, such shifts were within about 5% of those of PySCF with all electrons, though each metal had only two or three gases. No larger cell was tried, and no second code has repeated a film.", "lab_check": "Against hydroxyls' measured O 1s shifts in eight crystalline hydroxides and oxyhydroxides, r²SCAN's were 14% (0.16 eV) off on average, mostly too small, which passes our bar of 25%. LAK's and HSE06's were 12% off. In amorphous InGaZnO₄, ZnGa₂O₄ and ZnAl₂O₄, seven separations of O 1s from a metal's line, less the same in that metal's own oxide, were 92% (0.23 eV) off in r²SCAN, which misses that bar, though the sources themselves scatter by 0.1 to 0.3 eV. The shifts of metal–metal bonds in GaSe and InSe had the right sign and were 33% too small, but are too few for a test. No shift at a vacancy or a hydride was checked.", "series": "XPS shifts: single H atoms in oxygen vacancies in amorphous In–Ga–Zn oxide (In:Ga:Zn = 3:2:1)", "cell": {"name": "cell 5, site 117", "atoms_with_no_defect": "In36 Ga24 Zn12 O102", "side_Å": 12.98, "film's_density_g/cm³": 6.15}, "charge": "+1", "hydrogen_is": "H on metal", "metals_about_the_vacant_site_in_the_perfect_film": "In2GaZn", "atoms_within_4_Å_of_the_defect_or_described_below,_by_their_numbers_in_this_cell,_xyz_in_Å": "the vacant site: -0.29 0.35 0.51; H 173: 0.00 0.00 0.00; Ga 47: -0.96 -1.31 0.08; Zn 70: -1.73 1.48 -0.55; O 101: -0.42 2.54 0.54; In 35: 1.48 1.67 0.87; In 0: -1.05 -0.22 2.78; O 83: -2.04 -0.22 -1.44; O 113: 0.13 -1.88 1.66; O 85: -2.37 -0.95 1.35; O 76: 0.82 0.52 3.00; O 105: 0.54 0.68 -2.68; O 147: 2.75 0.05 1.05; O 172: 1.18 -2.25 -1.75; Ga 43: -1.08 -0.11 -3.07; Ga 37: 1.77 -0.74 -2.65; O 91: -1.36 -2.91 -0.68; O 171: -3.27 1.94 0.60; In 5: 1.96 -1.24 2.50; O 102: -2.58 1.24 3.10; In 34: -2.22 3.07 2.00; O 145: 2.53 2.62 -0.70; O 133: -1.58 2.72 -2.08; Ga 45: -3.84 0.39 1.89; O 162: 1.84 2.95 2.57; Ga 55: -0.36 -3.29 -2.21; Zn 62: 0.30 2.70 -2.93", "atoms": [{"line": "O 1s of atom 76", "is": "the most changed O within 4 Å", "neighbours_(and_how_many_O_each_metal_has)": "In at 2.02 Å (5 O), In at 2.13 Å (6 O), In at 2.16 Å (5 O), In at 2.51 Å (5 O)", "from_the_defect_Å": 2.73, "in_the_perfect_film": "In at 2.04 Å (6 O), In at 2.07 Å (6 O), In at 2.10 Å (4 O)", "moved_from_there_Å": 0.44, "initial-state_shift_in_r²SCAN_eV": 0.6, "of_which_the_change_from_the_perfect_film_eV": 0.64, "shift_with_the_hole_eV": {"r²SCAN": 0.43, "LAK": 0.44, "HSE06": 0.46}}, {"line": "Ga 2p of atom 47", "is": "the nearest metal to an H on metal", "neighbours": "O at 1.82, 1.93, 2.00 and 2.15 Å; H at 1.62 Å; nearest metal In at 2.92 Å", "from_the_defect_Å": 1.62, "in_the_perfect_film": "O at 1.83, 1.90, 1.94, 2.02 and 2.08 Å; nearest metal In at 2.80 Å", "moved_from_there_Å": 0.08, "initial-state_shift_in_r²SCAN_eV": 0.25, "of_which_the_change_from_the_perfect_film_eV": 0.14, "shift_with_the_hole_eV": {"r²SCAN": 0.07, "LAK": 0.1, "HSE06": 0.07}}], "other_atoms_within_4_Å": {"columns": "the atom (and its neighbours), its distance from the defect in Å, its initial-state shift in r²SCAN, and the change in that from the perfect film, in eV", "rows": ["Zn 70 (4 O, was 5 O) 2.12 0.25 0.43", "O 101 (In3Zn, was In3Zn2) 2.19 0.11 0.55", "In 35 (5 O and 1 H, was 5 O) 2.24 0.31 0.32", "In 0 (5 O, was 6 O) 2.46 0.03 0.41", "O 83 (InGa2Zn) 2.51 0.60 0.19", "O 113 (In3Ga) 2.51 0.15 0.23", "O 85 (In2Ga2) 2.59 0.16 0.30", "O 105 (Ga2Zn) 2.82 0.26 -0.04", "O 147 (In3) 2.94 -0.01 0.11", "O 172 (InGa2) 3.09 -0.22 -0.04", "Ga 43 (4 O) 3.26 0.08 0.03", "Ga 37 (4 O) 3.27 -0.19 -0.14", "O 91 (Ga2Zn) 3.29 0.03 0.05", "O 171 (In2GaZn) 3.38 -0.13 0.11", "In 5 (5 O, was 4 O) 3.40 0.47 0.23", "O 102 (In2GaZn) 3.57 0.06 0.14", "In 34 (6 O) 3.66 -0.28 0.05", "O 145 (In2Ga) 3.71 -0.03 0.00", "O 133 (In2Zn2) 3.75 0.05 0.00", "Ga 45 (6 O) 3.81 -0.12 0.00", "O 162 (In2GaZn) 3.94 0.34 0.12", "Ga 55 (5 O) 3.98 -0.10 0.01", "Zn 62 (4 O) 4.00 0.13 -0.02"]}, "initial-state_shifts_in_r²SCAN_of_the_cell's_101_O": {"mean_change_from_the_perfect_film_of_the_14_within_4_Å_eV": 0.17, "greatest_eV": {"here": 0.87, "at_the_same_sites_in_the_perfect_film": 0.63}, "number_over_+0.8_eV": {"here": 1, "at_the_same_sites_in_the_perfect_film": 0}}, "rough_addition_to_the_shifts_beside_the_defect_if_it_were_alone,_with_no_background_or_free_carriers,_as_a_point_charge_in_the_film's_calculated_static_permittivity_eV": 0.18, "mean_seconds_for_one_hole_on_16_vCPUs,_with_the_last_two_starting_from_r²SCAN's_orbitals": {"the start in PBEsol": 251, "r²SCAN": 452, "LAK": 534, "HSE06": 2918}, "run_times": ["r²SCAN ground state, with core levels and field gradients, in VASP, 2 runs (174 atoms): 596 to 655 s each on 16 vCPUs (Intel Xeon).", "single points with a core hole in r²SCAN, then LAK, then HSE06, in VASP, 2 runs (174 atoms): 3,905 to 4,409 s each on 16 vCPUs (AMD EPYC, Intel Xeon).", "LAK ground state, with core levels and field gradients, in VASP (174 atoms): 953 s on 16 vCPUs (AMD EPYC).", "HSE06 ground state, with core levels and field gradients, in VASP (174 atoms): 3,563 s on 16 vCPUs (AMD EPYC)."]}